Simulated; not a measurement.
{"formula": "Cr2(PO4)Br", "space_group": "P2_1/c", "property": "altermagnetism and spin splitting", "method": {"name": "r²SCAN+U (U = 1 eV on Cr)", "program": "dft", "known_error": "Its classing of a given order agreed with a second analysis for all 137 antiferromagnets in our tests, so it is as sure as the calculated order and structure."}, "notes": ["The remaining notes are on the crystal's structure and ground state.", "In our tests on oxides, the gap in r²SCAN with a U missed measured ones by 0.5 eV on average, and was about as often too wide as too narrow.", "r²SCAN+U can choose the wrong magnetic order, or give one to a crystal that really has none."], "values": {"is_altermagnet": false, "largest_spin_moment_within_a_sphere_μB": 3.13, "best_other_order_less_best_altermagnet_meV_per_magnetic_atom": -8.3}, "structure": {"cell": {"a": 6.405, "b": 11.63, "c": 6.228, "beta": 90.7}, "sites": [["Cr", "4e", 0.031, 0.103, 0.1529], ["Cr", "4e", 0.3569, 0.6125, 0.9952], ["P", "4e", 0.1435, 0.1284, 0.634], ["O", "4e", 0.0418, 0.6164, 0.0298], ["O", "4e", 0.0853, 0.0612, 0.8396], ["O", "4e", 0.189, 0.2519, 0.6813], ["O", "4e", 0.3346, 0.0665, 0.5311], ["Br", "4e", 0.3742, 0.6658, 0.5018]], "relaxed_in": "r²SCAN+U (U = 1 eV on Cr)", "starting_structure": "a calculated one from the Materials Project"}, "ground_state": {"method": "r²SCAN+U", "program": "dft", "energy_above_hull_meV_per_atom": 12, "magnetic_order": "antiferromagnetic"}, "notes_on_the_results": {"notes": ["In the calculated order, spins are opposed in all of the Cr1–Cr1 pairs at 3.08 Å and in all of the Cr2–Cr2 pairs at 3.19 Å. An element's sites are numbered as they come in the structure. The real crystal's pattern can be another.", "It isn't an altermagnet, since a translation takes one spin's atoms to the other's, which makes the two spins' bands the same at every k-point. Of the orders that were searched, the best altermagnet lies 8.3 meV per Cr higher. That compares the best order of each sort on the structure and k-points of the search's rougher runs, and so leaves out what each gains by relaxing."]}}